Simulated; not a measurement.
{"formula": "C19H16AuClN2", "space_group": "Cc", "property": "effective masses", "method": {"name": "r²SCAN+rVV10 without spin–orbit coupling or phonons, as the bare bands' conductivity masses, averaged over each edge's carriers at 300 K", "program": "The DFT code and BoltzTraP2 26.3.1"}, "notes": ["A carrier's mass is the harmonic mean over directions.", "The distance to the next band is the least at one k-point, among the states within 0.1 eV of the edge.", "A density-of-states mass gives the effective density of states at 300 K, and can lie under the conductivity mass where a band isn't parabolic.", "Coordinates of k are in the reciprocal axes of the conventional cell.", "The remaining notes are on the crystal's structure and ground state.", "In a crystal of molecules, the gap in r²SCAN+rVV10 was typically 35 to 45% narrower than by G₀W₀ in our tests."], "structure": {"cell": {"a": 9.991, "b": 18.392, "c": 8.828, "beta": 99.62}, "sites": [["N", "4a", -0.0019, 0.1558, 0.0059], ["N", "4a", 0.0287, 0.1797, 0.2475], ["H", "4a", 0.0192, 0.2039, 0.7984], ["H", "4a", 0.0688, 0.253, 0.4311], ["H", "4a", 0.0492, 0.1609, 0.4828], ["H", "4a", 0.0757, 0.4835, 0.0318], ["H", "4a", 0.1372, 0.0458, 0.5227], ["H", "4a", 0.1331, 0.3565, 0.9662], ["H", "4a", 0.1995, 0.1884, 0.4151], ["H", "4a", 0.2161, 0.7932, 0.2164], ["H", "4a", 0.2224, 0.4508, 0.7362], ["H", "4a", 0.2789, 0.3463, 0.4662], ["H", "4a", 0.3193, 0.3168, 0.7769], ["H", "4a", 0.335, 0.0415, 0.4043], ["H", "4a", 0.338, 0.2977, 0.1127], ["H", "4a", 0.3996, 0.4499, 0.9524], ["H", "4a", 0.4365, 0.1528, 0.6802], ["H", "4a", 0.4959, 0.0282, 0.7778], ["Au", "4a", 0.2962, 0.1616, 0.1447], ["C", "4a", 0.0183, 0.1484, 0.8434], ["C", "4a", 0.0892, 0.0048, 0.4429], ["C", "4a", 0.0966, 0.1666, 0.1297], ["C", "4a", 0.0904, 0.1968, 0.4038], ["C", "4a", 0.1505, 0.1129, 0.8262], ["C", "4a", 0.1661, 0.4571, 0.0923], ["C", "4a", 0.182, 0.0415, 0.8776], ["C", "4a", 0.1983, 0.3862, 0.0559], ["C", "4a", 0.2425, 0.1519, 0.755], ["C", "4a", 0.2492, 0.4944, 0.2079], ["C", "4a", 0.3094, 0.0131, 0.8624], ["C", "4a", 0.3144, 0.3539, 0.1365], ["C", "4a", 0.3658, 0.1218, 0.7355], ["C", "4a", 0.3686, 0.4632, 0.2879], ["C", "4a", 0.371, 0.3381, 0.5467], ["C", "4a", 0.3995, 0.0521, 0.7909], ["C", "4a", 0.3907, 0.3235, 0.6991], ["C", "4a", 0.3994, 0.3911, 0.252], ["C", "4a", 0.453, 0.4929, 0.9029], ["Cl", "4a", 0.0293, 0.3435, 0.6664]], "relaxed_in": "r²SCAN+rVV10", "starting_structure": "a measured one from the Crystallography Open Database"}, "values": {"electron_mass_mₑ": 6.2, "electron_masses_by_direction_mₑ": {"at 3° from c": 2.7, "at 3° from the normal to the bc plane": 13, "along b": 26}, "electron_density_of_states_mass_mₑ": 4.9, "effective_density_of_conduction_states_at_300_K_per_cm3": 2.7e+20, "conduction_bottom_at": "zone-boundary point k = (0, 1, 0)", "distance_to_the_next_conduction_band_eV": 0.1, "hole_mass_mₑ": 7.7, "hole_masses_by_direction_mₑ": {"along c": 3.2, "along b": 18, "normal to the bc plane": 43}, "hole_density_of_states_mass_mₑ": 6.4, "effective_density_of_valence_states_at_300_K_per_cm3": 4e+20, "valence_top_at": "Γ", "distance_to_the_next_valence_band_eV": 0.09}, "ground_state": {"method": "r²SCAN+rVV10", "program": "dft", "energy_above_hull_meV_per_atom": 210, "magnetic_order": "none"}, "notes_on_the_results": {"on_the_method": {"known_error": "We have no test on crystals of molecules or on bands as narrow as its electrons' and holes', whose masses depend strongly on the functional, and whose real carriers often hop as small polarons."}}, "run_times": {"this_property": ["r²SCAN+rVV10 single point with band energies, 5 runs (78 atoms, 12 k-points): from 37 s (bands at 27 k-points) to 6.4 min (bands at 320 k-points) on 16 vCPUs, summing to 14 min.", "BoltzTraP2, band interpolation and Boltzmann transport (78 atoms, 6 bands, 317 irreducible k-points): 3 s on 4 vCPUs (AMD EPYC).", "Together these used 3.7 vCPU-hours."]}}